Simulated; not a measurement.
{"formula": "Ca3Cr2O7", "space_group": "I4/mmm", "property": "electric field gradients and quadrupole couplings", "method": {"name": "r²SCAN+U (U = 1 eV on Cr)", "program": "dft", "known_error": "In our tests on 74 crystals, none a known magnet or with a U, 83 quadrupole couplings lay typically 10% from the measured ones, but small ones can be far off, and in four salts with nearly degenerate d orbitals Fe's Mössbauer splittings were mostly 1.6 to 3 times too large."}, "notes": ["The gradients are for atoms at rest. Vzz is the tensor's principal value of largest size. A coupling is the size of eQVzz/h, for the isotope's tabulated quadrupole moment Q (Stone, IAEA, INDC(NDS)-0833, 2021). A site's number counts its element's sites in the structure's order.", "The gradients are those of the magnetic state, whose order, uneven filling of the orbitals or slight distortion can give a site a gradient or an asymmetry that the structure's symmetry forbids. Where it makes a site's atoms differ, the largest is given. An NQR line leaves out the hyperfine field of that order, which would split it.", "The remaining notes are on the crystal's structure and ground state.", "r²SCAN+U can choose the wrong magnetic order, or give one to a crystal that really has none."], "caution": "The crystal's structure or ground state is in some doubt; see the notes after the results.", "structure": {"cell": {"a": 3.781, "c": 18.906}, "sites": [["Ca", "2a", 0, 0, 0], ["Ca", "4e", 0, 0, 0.1821], ["Cr", "4e", 0, 0, 0.401], ["O", "2b", 0, 0, 0.5], ["O", "4e", 0, 0, 0.3024], ["O", "8g", 0, 0.5, 0.0973]], "relaxed_in": "r²SCAN+U (U = 1 eV on Cr)", "starting_structure": "a guess, made by putting other elements into a known structure and scaling its cell"}, "values": {"sites": {"Ca1": {"Vzz_1e21_V_per_m2": -0.21, "asymmetry": 0.01, "isotope": "43Ca", "quadrupole_coupling_size_MHz": 0.207, "highest_NQR_line_MHz": 0.044}, "Ca2": {"Vzz_1e21_V_per_m2": -3.22, "asymmetry": 0.13, "isotope": "43Ca", "quadrupole_coupling_size_MHz": 3.18, "highest_NQR_line_MHz": 0.68}, "Cr": {"Vzz_1e21_V_per_m2": -7.76, "asymmetry": 0.29, "isotope": "53Cr", "quadrupole_coupling_size_MHz": 28.1, "highest_NQR_line_MHz": 14.3}, "O1": {"Vzz_1e21_V_per_m2": 3.62, "asymmetry": 0.01, "Vzz_axis": "along c (towards a neighbouring Cr)", "isotope": "17O", "quadrupole_coupling_size_MHz": 2.24, "highest_NQR_line_MHz": 0.673}, "O2": {"Vzz_1e21_V_per_m2": -3.2, "asymmetry": 0.31, "Vzz_axis": "at right angles to c", "isotope": "17O", "quadrupole_coupling_size_MHz": 1.98, "highest_NQR_line_MHz": 0.583}, "O3": {"Vzz_1e21_V_per_m2": 6.69, "asymmetry": 0.23, "Vzz_axis": "at right angles to c (towards a neighbouring Cr)", "isotope": "17O", "quadrupole_coupling_size_MHz": 4.14, "highest_NQR_line_MHz": 1.23}}}, "ground_state": {"method": "r²SCAN+U", "program": "dft", "energy_above_hull_meV_per_atom": 56, "magnetic_order": "antiferromagnetic", "kind_of_order_is_decided_in_this_method": false}, "notes_on_the_results": {"notes": ["By Löwdin's projections, O1's p orbital along the axis of Vzz holds 1.59 electrons, and the two across it 1.67 each on average; O2's p orbital along the axis of Vzz holds 1.73 electrons, and the two across it 1.63 each on average; O3's p orbital along the axis of Vzz holds 1.56 electrons, and the two across it 1.73 each on average. These counts move charge from anions to cations, so they compare only between sites with like neighbours, and to about 0.03 electron. In our tests an imbalance of under 0.2 electron followed the gradient poorly.", "The remaining notes are on the crystal's structure and ground state.", "Another structure of this formula, one from Alexandria in space group Cmc2_1, lies 21 meV per atom below the crystal.", "The magnetic order is undecided, since a last start reached a state below the one that is given, and no other orders were tried there.", "Relaxed from bonds that are long and short in turn from ion to ion, which the starting structure's symmetry forbids, the crystal reaches a state with parallel spins that lies 61 meV per Cr below the state that is given, with a gap of about 0.5 eV. That shifts atoms by up to 0.36 Å, and the gain includes any tilts or other moves that come with it. So it would distort, and the values are the undistorted crystal's.", "The electrons with a U may settle in several states, and this is the lowest that a search found in this cell.", "In our tests on oxides of tetravalent or pentavalent Cr, so narrow a gap in r²SCAN with a U was typically a quarter of HSE06's. So it may be several times too narrow, though the only one that we could set against measurement was too wide."]}, "run_times": {"this_property": ["r²SCAN+U single point with electric field gradients (24 atoms, 189 k-points, spin-polarised): 39 s on 16 vCPUs (AMD EPYC).", "r²SCAN+U single point (24 atoms, 189 k-points, spin-polarised): 41 s on 16 vCPUs (AMD EPYC).", "Together these used 21 vCPU-minutes."]}}